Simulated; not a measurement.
{"formula": "LaNiC2", "space_group": "Amm2", "property": "vacancy", "of": {"defect": "C vacancy", "charge": 0}, "method": {"name": "r²SCAN supercell, relaxed in a fixed cell", "program": "dft", "known_error": "In 25 pure metals the vacancy's energy was 0.3 eV from the measured one on average and up to 1.1 eV off; no alloy or metallic compound was checked, and of magnetic compounds only two oxides, whose O vacancies were 0.3 and 0.9 eV too high."}, "notes": ["It is in a supercell of 64 atoms that repeats every 10.1 Å.", "In the compound the chemical potential of C is at most its element's, and wherever it is lower, the vacancy costs less by as much."], "structure": {"cell": {"a": 4.012, "b": 4.535, "c": 6.115}, "sites": [["La", "2a", 0, 0, 0], ["Ni", "2b", 0.5, 0, 0.389], ["C", "4e", 0.5, 0.1495, 0.6986]], "relaxed_in": "r²SCAN", "starting_structure": "a calculated one from the Materials Project"}, "values": {"formation_energy_with_its_atom_put_in_its_element_eV": 1.66, "the_same_with_no_atom_moved_eV": 2.17, "element_as": "graphite (space group P6_3/mmc)", "change_of_net_moment_muB": 0.0}, "ground_state": {"method": "r²SCAN", "program": "dft", "energy_above_hull_meV_per_atom": 0, "magnetic_order": "none"}, "notes_on_the_results": {"notes": ["Relaxing moves the nearest atom, C, by 0.66 Å inwards. The distances that shorten by 0.4 Å or more, to under 3.6 Å, are 2 C–La from 3.77 to 3.11 Å, 1 C–Ni from 3.17 to 2.64 Å and 1 C–C from 3.81 to 3.39 Å.", "A learned potential (PET-OMat) gave DFT its first guess, and found no other low minimum by pushing the atoms around this vacancy. From the undistorted crystal, DFT reached the same energy."]}, "run_times": {"this_property": ["The learned potential PET-OMat, relaxations of a supercell with a vacancy (63 atoms, 1 defect position): 44 s on 16 vCPUs (AMD EPYC).", "r²SCAN relaxation in a fixed cell, 3 runs (3×3×3 k-mesh): from 48 s (64 atoms, 5 steps) to 2.0 min (63 atoms, 8 steps) on 16 vCPUs (Intel Xeon), summing to 4.5 min.", "r²SCAN single point, 6 runs (63 atoms): from 49 s (3×3×3 k-mesh) to 3.9 min (192 k-points) on 16 vCPUs (Intel Xeon), summing to 11 min.", "r²SCAN single point, 2 runs (4 atoms): 9 s (432 k-points) and 32 s (3,072 k-points) on 4 vCPUs (Intel Xeon).", "Together these used 4.3 vCPU-hours.", "Its runs, timed or not, include those on the perfect crystal, but not any shared ones behind its element's energy."]}}